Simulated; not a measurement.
{"formula": "Mg3AsN", "space_group": "Pm-3m", "property": "dielectric response", "method": {"name": "r²SCAN perturbation theory, at 0 K", "program": "dft", "known_error": "In our tests against measurements, in r²SCAN, electronic permittivities of main-group and closed-shell compounds were typically 4% too high (65 crystals), and static ones from 20 to 40 were 16% off (20, mostly measured at room temperature)."}, "notes": ["The indices and the reflectance, at normal incidence, hold well below the gap and above the vibrations, and the polarisability is by Clausius and Mossotti's relation.", "Tensors have x along a and y in the plane of a and b, and a Born tensor is that of the atom at its site's listed position, with a row for each direction of the field.", "The listed frequencies are harmonic, at Γ and transverse, with each degenerate set given once. Stability away from Γ wasn't calculated.", "The remaining notes are on the crystal's structure and ground state.", "The gap in r²SCAN is typically 20 to 30% too narrow, by our tests."], "caution": "Some of these results are doubtful; see the notes after them.", "structure": {"cell": {"a": 4.204}, "sites": [["Mg", "3c", 0, 0.5, 0.5], ["As", "1a", 0, 0, 0], ["N", "1b", 0.5, 0.5, 0.5]], "relaxed_in": "r²SCAN", "starting_structure": "a calculated one from the Materials Project"}, "values": {"static_permittivity": 30.5, "electronic_permittivity": 8.59, "ionic_permittivity": 21.9, "refractive_index": 2.93, "principal_refractive_indices": [2.93, 2.93, 2.93], "birefringence": 0.0, "reflectance_below_the_gap": 0.241, "electronic_polarisability_Å3_per_formula_unit": 12.7, "static_permittivity_tensor": [[30.5, 0, 0], [0, 30.5, 0], [0, 0, 30.5]], "electronic_permittivity_tensor": [[8.59, 0, 0], [0, 8.59, 0], [0, 0, 8.59]], "born_charges_e": [{"site": "Mg", "mean": 2.31, "tensor": [[1.69, 0, 0], [0, 2.62, 0], [0, 0, 2.62]]}, {"site": "As", "mean": -3.38}, {"site": "N", "mean": -3.54}], "infrared_active_frequencies_cm-1": [141, 326, 559], "permittivity_that_each_adds": [18.0, 2.02, 1.83], "other_optical_frequencies_cm-1": [170], "highest_polar_longitudinal_frequency_cm-1": 629}, "ground_state": {"method": "r²SCAN", "program": "dft", "energy_above_hull_meV_per_atom": 0, "magnetic_order": "none"}, "notes_on_the_results": {"notes": ["The k-mesh may be coarse for the vibrations. It wasn't refined further, since a small error in their forces would change the static permittivity by under 4%.", "Of the 21.9 that the ions add to the mean permittivity, 18.0 comes from the vibration at 141 cm⁻¹ (kinetic energy 51% As and 47% Mg), 2.02 from that at 326 cm⁻¹ (76% Mg and 22% N) and 1.83 from that at 559 cm⁻¹ (68% N and 32% Mg). The polar vibrations' mean frequency, weighted by what each adds and taken over inverse squares, is 153 cm⁻¹.", "The lowest optical vibration's kinetic energy is 51% As and 47% Mg, and the highest one's 68% N and 32% Mg.", "The structure's symmetry forbids piezoelectricity."]}, "run_times": {"this_property": ["r²SCAN DFPT Γ-point phonons, permittivity and Born charges with their ground state (5 atoms, 256 k-points, further k-points of its own for the field's response): 32 s on 4 vCPUs (Intel Xeon 6975P-C)."]}}